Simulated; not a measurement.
{"formula": "Mg8Ru", "space_group": "I4/mmm", "property": "electric field gradients and quadrupole couplings", "method": {"name": "r²SCAN", "program": "dft", "known_error": "In our tests on 74 crystals, 83 quadrupole couplings of various elements lay typically 10% from the measured ones, and within 25% four times in five, though small ones can be far off."}, "notes": ["The gradients are for atoms at rest. Vzz is the tensor's principal value of largest size. A coupling is the size of eQVzz/h, for the isotope's tabulated quadrupole moment Q (Stone, IAEA, INDC(NDS)-0833, 2021). A site's number counts its element's sites in the structure's order."], "caution": "Some of these results are doubtful; see the notes after them.", "structure": {"cell": {"a": 10.185, "c": 3.505}, "sites": [["Mg", "8h", 0.3522, 0.3522, 0], ["Mg", "8i", 0.3293, 0, 0], ["Ru", "2a", 0, 0, 0]], "relaxed_in": "r²SCAN", "starting_structure": "a calculated one from the Alexandria database"}, "values": {"sites": {"Mg1": {"Vzz_1e21_V_per_m2": 0.79, "asymmetry": 0.15, "Vzz_axis": "at right angles to c", "isotope": "25Mg", "quadrupole_coupling_size_MHz": 3.79, "highest_NQR_line_MHz": 1.13}, "Mg2": {"Vzz_1e21_V_per_m2": -0.3, "asymmetry": 0.21, "Vzz_axis": "at right angles to c", "isotope": "25Mg", "quadrupole_coupling_size_MHz": 1.44, "highest_NQR_line_MHz": 0.428}, "Ru": {"Vzz_1e21_V_per_m2": -0.36, "asymmetry": 0.0, "isotope": "101Ru", "quadrupole_coupling_size_MHz": 3.97, "highest_NQR_line_MHz": 1.19}}}, "ground_state": {"method": "r²SCAN", "program": "dft", "energy_above_hull_meV_per_atom": 47, "magnetic_order": "none"}, "notes_on_the_results": {"notes": ["At Mg2, a coarser mesh of k-points changes the gradient by 16%.", "At Ru, a coarser mesh of k-points may change the gradient by up to a quarter, or by 0.04 × 10²¹ V/m² where it is small."]}, "run_times": {"this_property": ["r²SCAN single point with electric field gradients (9 atoms, 2,187 k-points): 11 s on 16 vCPUs (AMD EPYC).", "r²SCAN single point with electric field gradients (9 atoms, 1,029 k-points): 19 s on 4 vCPUs (AMD EPYC).", "Together these used 4.2 vCPU-minutes."]}}